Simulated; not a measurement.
{"formula": "Hf4Ni3As8", "space_group": "P-4m2", "property": "optical response and colour of a metal", "method": {"name": "r²SCAN", "program": "dft", "known_error": "In our tests on 21 metals, its reflectance near 633 nm missed the measured one by 4 percentage points in the median, but by 19 to 28 in copper, TiN and AuAl₂, and in an earlier test by 38 in VN."}, "notes": ["The spectrum is that of independent particles, without local fields or spin–orbit coupling. The free electrons' damping isn't calculated, but taken as 0.1 eV. The transitions between bands are smeared by 0.1 eV, and their lifetimes, which would smooth peaks and dips, are left out.", "A reflectance is a flat surface's at normal incidence, and the colour is that of its mirror reflection in daylight. They and ε are means over polarisations. The film is free-standing and has that mean ε, and the sunlight is AM1.5G. The sphere is far smaller than the wavelength, and a value for a range is a mean over photon energy.", "The lowest plasmon is taken as the first energy at which ε₁ rises through zero with an ε₂ under 2, or under 5 if that zero is sharp. The strongest peak of energy loss can lie far higher. Over 8 eV ε₁ often grazes zero, so the plasmon can be many eV wide, and another zero could have counted. Its energy hasn't been tested against measurement."], "structure": {"cell": {"a": 3.806, "c": 17.314}, "sites": [["Hf", "2g", 0, 0.5, 0.1328], ["Hf", "2g", 0, 0.5, 0.6231], ["Ni", "1a", 0, 0, 0], ["Ni", "1b", 0.5, 0.5, 0], ["Ni", "1c", 0.5, 0.5, 0.5], ["As", "2e", 0, 0, 0.2549], ["As", "2f", 0.5, 0.5, 0.2552], ["As", "2g", 0, 0.5, 0.4282], ["As", "2g", 0, 0.5, 0.918]], "relaxed_in": "r²SCAN", "starting_structure": "a calculated one from the Materials Project"}, "values": {"unscreened_plasma_energy_of_free_electrons_eV": 4.23, "least_unscreened_plasma_energy_over_polarisations_eV": 1.91, "polarisation_of_plasmon_and_onset": "across c", "lowest_plasmon_eV": 19.71, "interband_onset_eV": null, "reflectance_percent": {"450 nm": 52, "550 nm": 55, "633 nm": 58, "650 nm": 58}, "permittivity_at_633_nm": {"ε1": -2.6, "ε2": 21}, "interband_ε2": {"0.5 eV": 80, "0.75 eV": 47, "1 eV": 41, "1.25 eV": 38, "1.5 eV": 27, "2 eV": 21, "3 eV": 15, "5 eV": 10}, "plasmonic_quality_−ε1/ε2_at_633_nm": 0.12, "colour_CIELAB": {"L*": 79, "a*": 1, "b*": 4, "C*": 4}, "sunlight_absorbed_by_an_opaque_piece_percent": 39, "daylight_through_a_10_nm_film_percent": 24, "width_of_hyperbolic_range_eV": 0.0, "absorption_of_a_small_sphere_in_water_um2_per_um3": {"400 to 700 nm": 14, "700 to 1350 nm": 4.2}, "mean_interband_ε2_from_800_to_2500_nm": 43}, "ground_state": {"method": "r²SCAN", "program": "dft", "energy_above_hull_meV_per_atom": 36, "magnetic_order": "none"}, "notes_on_the_results": {"notes": ["The free electrons' plasma energy is 4.23 eV (5.0 across c and 1.9 along c). The plasmon is given for light polarised across c, where the crystal conducts best. That polarisation's ε₁ first rises through zero at 5.10 eV, but with an ε₂ of 8.6 that is too damped to count as a plasmon. The lowest zero that is sharp, or has little loss, is the plasmon at 19.71 eV.", "For light polarised across c, the ε₂ of the transitions between bands is already over 1 at 0.3 eV, the lowest energy that is looked at, so no onset is given. A clear window, in which it stays under 1 just above the plasmon, is looked for only where the plasmon lies under 5 eV.", "At 633 nm, by axis, ε is −6.5 + 22i across c and 5.0 + 20i along c. Depending on the polarisation, it reflects 61% across c and 50% along c, a contrast of 11 points.", "The absorption of a small sphere of it in water has no strong, clear peak between 0.5 and 5 eV, but rises to 50 μm² per μm³ by 5 eV. The sphere's plasmon needs ε₁ near −3.5 and a small ε₂.", "From 0.51 eV to 4.97 eV, ε₁ is negative for one polarisation and positive for another, and that is the widest of several such stretches. But to count as hyperbolic it has to be larger in size than ε₂ in both, and no such range is 0.05 eV wide. Within that stretch it comes nearest at 2.20 eV, where ε is −6.8 + 18i across c and 6.3 + 17i along c."]}, "run_times": {"this_property": ["r²SCAN single point with independent-particle optics (15 atoms, 256 k-points, 128-point k-mesh for the optics, 252 bands, k·p interpolation between the k-points): 4.3 min on 4 vCPUs (Intel Xeon)."]}}